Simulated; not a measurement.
{"formula": "Cr", "space_group": "Im-3m", "property": "sound speeds, the Debye temperature, and rough estimates of the thermal conductivity", "method": {"name": "Christoffel's equation for sound, starting from the crystal as relaxed in r²SCAN+rVV10", "program": "dft", "run_in": "r²SCAN+rVV10", "by_quantity": ["Debye temperature, longitudinal speed of sound, transverse speed of sound: r²SCAN+rVV10, from the elastic constants"], "in_general": "The elastic constants, from strained cells in the ground state's own method, give the speeds and the Debye temperature. Cahill's model gives the conductivity of a glass, and Slack's formula a rough one for the crystal, with no scattering calculated and the anharmonicity guessed from Poisson's ratio. In our test on 51 measured crystals, with r²SCAN's elastic constants, Slack's was typically off by a factor of 2.6, either way. The ground state's own program gives the stresses. Our own scripts fit the elastic constants to them, and apply the published formulas."}, "structure": {"cell": {"a": 2.945}, "sites": [["Cr", "2a", 0, 0, 0]], "relaxed_in": "r²SCAN+rVV10", "starting_structure": "a measured one from the Crystallography Open Database"}, "values": {"longitudinal_sound_speed_of_a_polycrystal_in_km/s": 6.45, "shear_sound_speed_of_a_polycrystal_in_km/s": 4.33, "Debye_mean_of_the_sound_speeds_in_km/s": 4.71, "highest_sound_speed_in_any_direction_in_km/s": 6.88, "lowest_sound_speed_in_any_direction_in_km/s": 4.04, "acoustic_impedance_of_a_polycrystal_in_MRayl": 43.6, "Debye_temperature_from_the_elastic_constants_in_K": 600, "least_lattice_thermal_conductivity_at_300_K_by_Cahill's_model_in_W/(m_K)": 1.26, "lattice_thermal_conductivity_at_300_K_by_Slack's_formula_in_W/(m_K)": null}, "notes_on_the_results": {"notes": ["Sound, from the elastic constants by the DFT code's r²SCAN+rVV10: in a polycrystal 6.45 km/s lengthwise and 4.33 in shear, from a bulk modulus of 113 GPa, a shear modulus of 127 GPa and a density of 6.76 g/cm³. Its acoustic impedance is 43.6 MRayl.", "The three waves' speeds in km/s are 6.88, 4.04 and 4.04 along a. Over all directions they range from 4.04 to 6.88.", "Debye temperature: 600 K, from a mean speed of 4.71 km/s, which is over the single crystal's directions and weights the slowest waves most.", "Cahill's model gives 1.26 W/(m K) at 300 K for the conductivity that its lattice would have as a glass, which is roughly the least that it could have.", "In r²SCAN+rVV10 it is a metal, whose electrons carry and scatter heat, so Slack's estimate is left out."]}, "run_times": {"this_calculation": ["r²SCAN+rVV10 relaxation in a fixed cell for the elastic constants, 3 runs (2 atoms, 28×28×28 k-mesh, spin-polarised, 1 step): 10 to 32 s each on 16 vCPUs (AMD EPYC), summing to 73 s."]}}